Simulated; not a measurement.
{"formula": "K3AgU2S6", "space_group": "C2/m", "property": "magnetic ground state among collinear orders", "method": {"name": "r²SCAN+rVV10", "program": "dft", "known_error": "On compounds of Ce, Yb and the actinides in our tests, it told rightly whether a magnet has a net moment or is an antiferromagnet in 29 of 41, and gave moments to 30 of 43 that have no magnetic order. Its competing phases and elements may have used any of our builds. Put on one zero, their energies agreed within 0.13 meV per atom in nine of ten, but about one magnetic run in fifty ended in another state."}, "notes": ["The moments are spins alone, and a site's is that within a sphere whose radius is about 0.4 of its atom's shortest bond.", "A label such as S1 counts that element's sites, in the structure's order.", "The values with spin–orbit coupling rest on a further run, with no atom moved and the spins started along c. All the others leave it out. A small change in an actinide's spin doesn't show that the coupling matters little.", "The polarisation is averaged over about 0.1 eV.", "A partly filled 5f shell has several states in r²SCAN, and a calculation can end in one that is up to 0.1 eV per atom above the lowest, with another gap and another ranking of the magnetic orders.", "The moments on uranium are the spins alone, without the orbital moment, which opposes the spin and is usually as large or larger. The real moments on uranium, and their order, may be quite different, or they may vanish.", "The ground state's two gaps alone don't show whether spin–orbit coupling has inverted the bands.", "r²SCAN+rVV10 can give a metal moments that are too large, or that the real one lacks, and can choose the wrong order."], "caution": "Some of these results are doubtful; see the notes after them.", "structure": {"cell": {"a": 6.979, "b": 12.091, "c": 7.614, "beta": 107.53}, "sites": [["K", "2a", 0, 0, 0], ["K", "4g", 0, 0.3433, 0], ["Ag", "2d", 0, 0.5, 0.5], ["U", "4h", 0, 0.1675, 0.5], ["S", "4i", 0.2169, 0, 0.7026], ["S", "8j", 0.246, 0.3229, 0.7082]], "relaxed_in": "r²SCAN+rVV10", "starting_structure": "a calculated one from the Alexandria database"}, "values": {"magnetic_order": "ferromagnetic", "kind_of_order_is_decided_in_this_method": false, "net_moment_μB_per_formula_unit": 4.0, "magnetisation_T": 0.15, "site_moments_μB": {"U": 1.93, "S1": -0.06, "S2": -0.07}, "spin_polarisation_at_fermi_level_percent": 100, "whole_band_gap_of_the_insulating_spin_eV": 2.69, "with_spin_orbit": {"sizes_of_spin_moments_μB": {"U": 1.79}, "net_spin_moment_μB_per_formula_unit": 3.76}, "without_it_on_the_same_k_points": {"sizes_of_spin_moments_μB": {"U": 1.93}, "net_spin_moment_μB_per_formula_unit": 4.0}, "list_of_orders": [{"order": "parallel spins", "energy_meV_per_magnetic_atom": 0}, {"order": "spins opposed in none of the U–U pairs at 4.02 Å, none at 4.05 Å and all at 7.61 Å", "energy_meV_per_magnetic_atom": 0.2}, {"order": "spins opposed in half of the U–U pairs at 4.02 Å, none at 4.05 Å and none at 7.61 Å", "energy_meV_per_magnetic_atom": 24}, {"order": "spins opposed in half of the U–U pairs at 4.02 Å, none at 4.05 Å and all at 7.61 Å", "energy_meV_per_magnetic_atom": 24}, {"order": "spins opposed in all of the U–U pairs at 4.02 Å, all at 4.05 Å and none at 7.61 Å", "energy_meV_per_magnetic_atom": 72}]}, "ground_state": {"method": "r²SCAN+rVV10", "program": "dft", "energy_above_hull_meV_per_atom": 23}, "notes_on_the_results": {"notes": ["By their coarse meshes of k-points, the list's energies can be several meV off.", "The magnetic order is undecided, since the lowest states are too close to rank with confidence. One of them has opposed spins and no net moment, and the values are for another.", "This is the lowest state found from 14 collinear starts. The list's distances and energies, per U, are from rougher runs with fewer k-points, on the structure relaxed from parallel spins. With the full k-points, and relaxed only where that promised a gain, the best other state lies within 0.1 meV per U of it. The list leaves out further states, from +27 up.", "It is a half-metal, with its gap in the minority spin. r²SCAN puts the filled 5f levels of uranium too high and the empty ones too low, which can close a gap, and then makes its magnetic order and spin polarisation unreliable.", "The ground state's bands, in r²SCAN+rVV10, touch or overlap only slightly, and that functional can close a real gap."]}}